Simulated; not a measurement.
{"formula": "La2YAuTe5", "space_group": "Cmc2_1", "property": "Mössbauer parameters", "of": {"nucleus": "197Au"}, "method": {"name": "r²SCAN+rVV10", "program": "dft", "known_error": "Those of linear gold(I) were 11 to 38% too small, and those of square-planar gold(III) up to 1.9 mm/s off, most of all where the measured one is near zero."}, "notes": ["Spin–orbit coupling is left out, which can move the gradients at and beside Au and Te. In our tests it moved some heavy elements' by next to nothing, and Bi's in Bi₂Se₃ by over half.", "The remaining notes are on the crystal's structure and ground state.", "The ground state's band edges weren't searched for again with spin–orbit coupling, so its gap with that may be too wide. The ground state's two gaps alone don't show whether spin–orbit coupling has inverted the bands.", "Without spin–orbit coupling, a narrow gap in r²SCAN+rVV10 of a compound of Sb, Te, Hg or Tl can be too wide as well as too narrow."], "structure": {"cell": {"a": 4.397, "b": 19.082, "c": 13.211}, "sites": [["La", "4a", 0, 0.1141, 0], ["La", "4a", 0, 0.1225, 0.378], ["Y", "4a", 0, 0.1889, 0.6788], ["Au", "4a", 0, 0.4278, 0.2328], ["Te", "4a", 0, 0.0386, 0.6217], ["Te", "4a", 0, 0.2904, 0.0184], ["Te", "4a", 0, 0.3043, 0.3454], ["Te", "4a", 0, 0.3533, 0.687], ["Te", "4a", 0, 0.4996, 0.9134]], "relaxed_in": "r²SCAN+rVV10", "starting_structure": "a calculated one from the Alexandria database"}, "values": {"sites": {"Au": {"isomer_shift_mm_per_s": null, "quadrupole_splitting_mm_per_s": 1.48, "Vzz_1e21_V_per_m2": 13.6, "asymmetry": 0.41, "Vzz_axis": "along b"}}}, "ground_state": {"method": "r²SCAN+rVV10", "program": "dft", "energy_above_hull_meV_per_atom": 30, "magnetic_order": "none"}, "notes_on_the_results": {"notes": ["The parameters are for atoms at rest. Velocities are for the γ ray of 77.3 keV. The splitting has the sign of eQVzz, for the ground level's tabulated quadrupole moment Q of +547 mb (Stone, IAEA, INDC(NDS)-0833, 2021).", "At Au the isomer shift comes out as +0.64 mm/s.", "By Löwdin's projections in the DFT code, Au's d orbitals hold 9.73 electrons, and dxy + dx²−y² − (dxz + dyz)/2 − dz² is +0.02, with z along the axis of Vzz. These counts move charge from anions to cations, so they compare only between sites with like neighbours, and to about 0.03 electron. A positive imbalance makes Vzz more positive, but uneven p orbitals, which aren't counted, often outweigh it.", "The isomer shift is against a source in Pt, from the density at the nucleus by a straight line that is fitted to the measured shifts of 12 sites. It misses those by nearly a fifth of their range, so the shift isn't given as a value."]}, "run_times": {"this_property": ["r²SCAN+rVV10 single point with electric field gradients (18 atoms, 80 k-points): 2.2 min on 4 vCPUs (Intel Xeon).", "r²SCAN+rVV10 single point (18 atoms, 80 k-points): 45 s on 16 vCPUs (AMD EPYC).", "Together these used 21 vCPU-minutes."]}}